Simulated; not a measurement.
{"material": "Y5Pd2In4", "space_group": "Pbam (55)", "method": "Plane-wave PAW DFT in our DFT code, on a perfect, fully ordered crystal, which may really be disordered, or stable only at another pressure or temperature. The main method, r²SCAN, relaxed it at 0 K within its space group, and searched its primitive cell for a lower electronic or magnetic state. Its Fermi surface is in r²SCAN, PBEsol, LAK (the meta-GGA of Lebeda, Aschebrock and Kümmel), HSE06 and r²SCAN with spin–orbit coupling, all from that structure and any moments, with no further search. Spin–orbit coupling is left out unless it's named. The interpolated bands were cut into sheets at a row of energies, for a thermal mean at 295 K, and Chambers's formula was summed over the electrons' semiclassical orbits on them, without magnetic breakdown. Except in any section on phonons, the scattering isn't calculated. Every state is assumed to have either the same mean free path λ or the same relaxation time, whose size then cancels from the weak-field Hall coefficient. In r²SCAN, PBEsol, LAK, HSE06 and r²SCAN with spin–orbit coupling the sheets are the program's coarser ones, since the run with the usual ones failed. The Hall tensors for assumed scattering in r²SCAN, PBEsol, LAK, HSE06 and r²SCAN with spin–orbit coupling, at 295 K, and any bands' parts of them, come instead from further runs, in which our own code summed the weak-field limit of Chambers's formula over the sheets' triangles, with no orbits. Those sheets were cut at the usual accuracy.", "definitions": "The Hall tensor R is that of E = (R B) × J, and is negative for electrons. Its mean is a third of its trace. The Hall density is 1/|eR|, from that mean, and counts the carriers only for a single round pocket. ρλ is the resistivity times an equal path, and its mean is that of the mean conductivity. The Hall mobility is the size of the mean R over the mean resistivity, so in an anisotropic metal it mixes directions. It's left out where the anisotropy is extreme, or puts it above the mobility for every choice of axes. The ballistic conductance is per area of the named plane. x lies along a, y in the plane of a and b, and z at right angles to both.", "tests": "Our tests, as shares of a Hall tensor's largest component (or of 0.5e-10 m³/C, if that is more), for assumed scattering: in the main method, finer meshes and sheets moved about 4,000 metals' tensors at 0 K by a median 0.3%, about one in 100 by over 10%, and the worst by 56%. Our own sum over the triangles stands in for the orbits where the usual sheets failed, where ρλ differs over tenfold between directions, or where the tensors at 0 and 295 K lie very far apart. In PBEsol, VASP with BoltzTraP2 repeated 131 cells of up to 8 atoms within a median 2.5% for equal paths and 5% for equal times, though a tenth were over about 20% off, and the worst 73%. The finer settings moved the mean transverse magnetoresistance at 100 T nm by a median 0.3% of itself and up to 20%, where it's over 0.001%. HSE06's k-mesh is twice as coarse as the others', and neither it nor the phonons' meshes were tested.", "lab_check": "Our Hall coefficients missed their lab check, which was fixed beforehand for equal paths. In 15 nonmagnetic compounds at room temperature, two of them silicides and none an aluminide, the main method's differed from the measured ones by a median 59%, with one sign wrong, and 5 of 14 elements' signs were wrong too. For equal times the compounds' differed by 57%, with no sign wrong. With the phonons' own scattering they differed by 39%, with no sign wrong, in the 14 that gave a value. Most of the measurements are of films or were read off figures, and three doubtful ones were left out. Other studies of three of our worst misses, which we looked for only afterwards, differ from those used by up to tenfold and lie nearer to ours, so these figures may overstate our errors up to twofold.", "doubts": ["Some of these results are doubtful; see the notes after them."], "with_the_phonons'_scattering": "Its phonons weren't calculated, so its stability is unchecked too.", "Hall_coefficient_at_295_K_for_assumed_scattering_1e-10_m3_C": {"r²SCAN": {"equal_mean_free_paths": {"field along a": -3.72, "field along b": 0.418, "field along c": -3.75, "mean": -2.35}, "equal_relaxation_times": {"field along a": -3.97, "field along b": 1.85, "field along c": 2.18, "mean": 0.02}}, "PBEsol": {"equal_mean_free_paths": {"field along a": -4.99, "field along b": 0.119, "field along c": 0.328, "mean": -1.51}, "equal_relaxation_times": {"field along a": -5.65, "field along b": 1.99, "field along c": 4.56, "mean": 0.299}}, "LAK": {"equal_mean_free_paths": {"field along a": -3.98, "field along b": 0.755, "field along c": -4.5, "mean": -2.57}, "equal_relaxation_times": {"field along a": -3.64, "field along b": 2.4, "field along c": 1.05, "mean": -0.065}}, "HSE06": {"equal_mean_free_paths": {"field along a": -3.53, "field along b": 0.713, "field along c": -5.99, "mean": -2.94}, "equal_relaxation_times": {"field along a": -3.09, "field along b": 2.31, "field along c": 1.98, "mean": 0.399}}, "r²SCAN with spin–orbit coupling": {"equal_mean_free_paths": {"field along a": -3.44, "field along b": 0.776, "field along c": -6.52, "mean": -3.06}, "equal_relaxation_times": {"field along a": -3.23, "field along b": 2.32, "field along c": 1.19, "mean": 0.092}}}, "its_mean_for_equal_paths": {"sign": "All 5 methods with a value have it negative, though they share that assumption.", "range_across_methods_1e-10_m3_C": 1.55, "as_percent_of_their_mean_size": 62.0, "equal_times_give_the_opposite_sign_in": ["PBEsol", "HSE06", "r²SCAN with spin–orbit coupling"]}, "from_that_mean": {"r²SCAN": {"sign": "as of electrons", "Hall_density_1e22_per_cm3": 2.66, "Hall_density_per_atom": 0.648, "Hall_mobility_for_each_nm_of_path_cm2_V_s": 0.978}, "LAK": {"sign": "as of electrons", "Hall_density_1e22_per_cm3": 2.42, "Hall_density_per_atom": 0.591, "Hall_mobility_for_each_nm_of_path_cm2_V_s": 1.06}}, "by_band_in_r²SCAN_for_equal_paths": {"about": "The bands near the Fermi level, upwards in energy, but for those with next to no part. Two that a screw axis sticks together on a face of the zone count as one.", "bands": [{"percent_of_the_conductivity": 11.5, "part_of_the_mean_Hall_coefficient_1e-10_m3_C": 2.18}, {"percent_of_the_conductivity": 26.5, "part_of_the_mean_Hall_coefficient_1e-10_m3_C": -1.89}, {"percent_of_the_conductivity": 19.0, "part_of_the_mean_Hall_coefficient_1e-10_m3_C": 0.087}, {"percent_of_the_conductivity": 27.1, "part_of_the_mean_Hall_coefficient_1e-10_m3_C": -1.06}, {"percent_of_the_conductivity": 15.9, "part_of_the_mean_Hall_coefficient_1e-10_m3_C": -1.65}, {"percent_of_the_conductivity": 0.0, "part_of_the_mean_Hall_coefficient_1e-10_m3_C": -0.021}]}, "magnetoresistance": {"about": "The rise of the resistivity in a field, in % and to no finer than 0.001, for equal paths. It depends only on the field times the path. A mean is over fields and currents along x, y and z. These values have no lab check.", "transverse_mean": {"r²SCAN": {"100 T nm": 3.6, "1000 T nm": 74.0}, "PBEsol": {"100 T nm": 3.7, "1000 T nm": 75.0}, "LAK": {"100 T nm": 3.4, "1000 T nm": 73.0}, "HSE06": {"100 T nm": 3.5, "1000 T nm": 72.0}, "r²SCAN with spin–orbit coupling": {"100 T nm": 4.9, "1000 T nm": 100.0}}, "longitudinal_mean": {"r²SCAN": {"100 T nm": 1.4, "1000 T nm": 18.0}, "PBEsol": {"100 T nm": 1.6, "1000 T nm": 20.0}, "LAK": {"100 T nm": 1.4, "1000 T nm": 19.0}, "HSE06": {"100 T nm": 1.4, "1000 T nm": 19.0}, "r²SCAN with spin–orbit coupling": {"100 T nm": 1.2, "1000 T nm": 12.0}}, "in_r²SCAN_at_100_T_nm": {"field along x": {"current along x": 1.5, "current along y": 4.8, "current along z": 0.85}, "field along y": {"current along x": 5.2, "current along y": 2.3, "current along z": 1.5}, "field along z": {"current along x": 2.8, "current along y": 6.3, "current along z": 0.47}}}, "Fermi_surface": {"r²SCAN": {"rho_lambda_1e-16_ohm_m2": {"along a": 27.9, "along b": 46.5, "along c": 14.8, "mean": 24.0}, "mean_speed_1e5_m_s": 3.91, "ballistic_conductance_1e15_S_m2": {"(001)": 0.4, "(100)": 0.264, "(010)": 0.193, "(110)": 0.256, "(101)": 0.4, "(011)": 0.398, "(111)": 0.397}}, "PBEsol": {"rho_lambda_1e-16_ohm_m2": {"along a": 28.9, "along b": 40.1, "along c": 15.1, "mean": 23.9}, "mean_speed_1e5_m_s": 3.34, "ballistic_conductance_1e15_S_m2": {"(001)": 0.398, "(100)": 0.264, "(010)": 0.213, "(110)": 0.258, "(101)": 0.395, "(011)": 0.397, "(111)": 0.392}}, "LAK": {"rho_lambda_1e-16_ohm_m2": {"along a": 27.3, "along b": 45.7, "along c": 15.4, "mean": 24.3}, "mean_speed_1e5_m_s": 3.99, "ballistic_conductance_1e15_S_m2": {"(001)": 0.387, "(100)": 0.264, "(010)": 0.193, "(110)": 0.257, "(101)": 0.391, "(011)": 0.385, "(111)": 0.388}}, "HSE06": {"rho_lambda_1e-16_ohm_m2": {"along a": 27.6, "along b": 48.5, "along c": 14.6, "mean": 24.0}, "mean_speed_1e5_m_s": 4.61, "ballistic_conductance_1e15_S_m2": {"(001)": 0.402, "(100)": 0.263, "(010)": 0.188, "(110)": 0.255, "(101)": 0.405, "(011)": 0.4, "(111)": 0.4}}, "r²SCAN with spin–orbit coupling": {"rho_lambda_1e-16_ohm_m2": {"along a": 29.3, "along b": 49.7, "along c": 14.8, "mean": 24.6}, "mean_speed_1e5_m_s": 3.86, "ballistic_conductance_1e15_S_m2": {"(001)": 0.398, "(100)": 0.252, "(010)": 0.18, "(110)": 0.245, "(101)": 0.396, "(011)": 0.396, "(111)": 0.392}}}, "at_0_K": {"Hall_coefficient_1e-10_m3_C": {"r²SCAN": {"equal_mean_free_paths": {"field along a": -3.97, "field along b": 0.909, "field along c": -4.42, "mean": -2.5}, "equal_relaxation_times": {"field along a": -4.36, "field along b": 2.09, "field along c": 2.04, "mean": -0.078}}}, "largest_change_of_a_component_with_finer_meshes_and_sheets_in_r²SCAN": {"equal_mean_free_paths": {"1e-10_m3_C": 0.025, "percent_of_the_largest_component": 0.6}, "equal_relaxation_times": {"1e-10_m3_C": 0.062, "percent_of_the_largest_component": 1.4}}}, "copper_calculated_likewise": {"Hall_coefficient_at_295_K_1e-10_m3_C": {"with_the_phonons'_scattering": {"r²SCAN": -0.399, "PBEsol": -0.389, "RPBE": -0.477}, "equal_mean_free_paths": {"r²SCAN": -0.357, "PBEsol": -0.358, "LAK": -0.35, "HSE06": -0.375}, "equal_relaxation_times": {"r²SCAN": -0.452, "PBEsol": -0.453, "LAK": -0.444, "HSE06": -0.472}}, "transverse_magnetoresistance_at_100_T_nm_percent": {"r²SCAN": 0.027, "PBEsol": 0.027, "LAK": 0.027, "HSE06": 0.028}}, "structure_in_r²SCAN": {"conventional_cell": {"lengths_A": [8.0642, 18.2181, 3.6519], "angles_deg": [90.0, 90.0, 90.0]}, "primitive_vectors_A": [[8.0642, 0.0, 0.0], [0.0, 18.2181, 0.0], [0.0, 0.0, 3.6519]], "fractional_sites": [["Y", 0.0, 0.0, 0.0], ["Y", 0.5, 0.5, 0.0], ["Y", 0.1174, 0.417, 0.0], ["Y", 0.8826, 0.583, 0.0], ["Y", 0.3826, 0.917, 0.0], ["Y", 0.6174, 0.083, 0.0], ["Y", 0.2416, 0.2194, 0.0], ["Y", 0.7584, 0.7806, 0.0], ["Y", 0.2584, 0.7194, 0.0], ["Y", 0.7416, 0.2806, 0.0], ["Pd", 0.0254, 0.3044, 0.5], ["Pd", 0.9746, 0.6956, 0.5], ["Pd", 0.4746, 0.8044, 0.5], ["Pd", 0.5254, 0.1956, 0.5], ["In", 0.0779, 0.8496, 0.5], ["In", 0.9221, 0.1504, 0.5], ["In", 0.4221, 0.3496, 0.5], ["In", 0.5779, 0.6504, 0.5], ["In", 0.2092, 0.5687, 0.5], ["In", 0.7908, 0.4313, 0.5], ["In", 0.2908, 0.0687, 0.5], ["In", 0.7092, 0.9313, 0.5]]}, "notes_on_the_results": {"doubts": ["In HSE06 the program warned of a possible lower state, with a gap or unpaired spins, though true metals can get that warning too. None was searched for.", "For a field along at least one axis, the Hall coefficient's sign depends on the scattering.", "In r²SCAN its ρλ differs 3.1-fold between directions, so a polycrystal's Hall coefficient can lie far from this mean.", "In r²SCAN the Hall tensor's terms change sharply with energy, which our row of energies may not resolve, so at 295 K it may be 10% off or more."]}, "run_times": ["r²SCAN relaxation of the crystal, with a search for lower electronic states, in our DFT code (22 atoms): 633 s on 32 vCPUs (AMD EPYC).", "r²SCAN Fermi sheets at 295 K, with their orbits in a magnetic field, in our DFT code, in which at least one calculation stopped for want of memory: 676 s on 16 vCPUs (Intel Xeon).", "r²SCAN Fermi sheets at 295 K, with their orbits in a magnetic field, in our DFT code (22 atoms): 155 s on 16 vCPUs (AMD EPYC).", "r²SCAN Fermi sheets at 0 K, with their orbits in a magnetic field, in our DFT code, 2 runs (22 atoms): 205 to 215 s each on 16 vCPUs (Intel Xeon).", "PBEsol Fermi sheets at 295 K, with their orbits in a magnetic field, in our DFT code, in which at least one calculation stopped for want of memory: 186 s on 16 vCPUs (AMD EPYC).", "PBEsol Fermi sheets at 295 K, with their orbits in a magnetic field, in our DFT code (22 atoms): 194 s on 16 vCPUs (Intel Xeon).", "LAK Fermi sheets at 295 K, with their orbits in a magnetic field, in our DFT code, in which at least one calculation stopped for want of memory: 463 s on 16 vCPUs (Intel Xeon).", "LAK Fermi sheets at 295 K, with their orbits in a magnetic field, in our DFT code (22 atoms): 333 s on 16 vCPUs (Intel Xeon).", "HSE06 Fermi sheets at 295 K, with their orbits in a magnetic field, in our DFT code, in which at least one calculation stopped for want of memory: 788 s on 16 vCPUs (Intel Xeon).", "HSE06 Fermi sheets at 295 K, with their orbits in a magnetic field, in our DFT code (22 atoms): 162 s on 16 vCPUs (AMD EPYC).", "r²SCAN with spin–orbit coupling Fermi sheets at 295 K, with their orbits in a magnetic field, in our DFT code, in which at least one calculation stopped for want of memory: 1,346 s on 16 vCPUs (Intel Xeon).", "r²SCAN with spin–orbit coupling Fermi sheets at 295 K, with their orbits in a magnetic field, in our DFT code (22 atoms): 235 s on 16 vCPUs (AMD EPYC).", "r²SCAN Fermi sheets at 295 K, for the sum over their triangles, in our DFT code (22 atoms): 347 s on 16 vCPUs (AMD EPYC).", "PBEsol Fermi sheets at 295 K, for the sum over their triangles, in our DFT code, 2 runs (22 atoms): 145 to 387 s each on 16 vCPUs (AMD EPYC, Intel Xeon).", "LAK Fermi sheets at 295 K, for the sum over their triangles, in our DFT code, 2 runs (22 atoms): 109 to 610 s each on 16 vCPUs (AMD EPYC).", "HSE06 Fermi sheets at 295 K, for the sum over their triangles, in our DFT code, 2 runs (22 atoms): 247 to 1,484 s each on 16 vCPUs (AMD EPYC, Intel Xeon).", "r²SCAN with spin–orbit coupling Fermi sheets at 295 K, for the sum over their triangles, in our DFT code, in which at least one calculation stopped for want of memory, 2 runs: 260 to 267 s each on 16 vCPUs (AMD EPYC, Intel Xeon).", "r²SCAN with spin–orbit coupling Fermi sheets at 295 K, for the sum over their triangles, in our DFT code, 2 runs (22 atoms): 350 to 1,586 s each on 32 vCPUs (AMD EPYC, Intel Xeon)."]}